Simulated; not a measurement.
{"formula": "RhPdGe2", "space_group": "Pmn2_1", "property": "plasma frequency and Fermi velocity", "method": {"name": "r²SCAN", "program": "The DFT code and BoltzTraP2 26.3.1", "known_error": "In our tests on 28 metals, its plasma frequencies missed the measured ones by 13% in the median and were mostly too high, most of all in the magnets Fe and FeSn, at 1.7 and 2.6 times the measured."}, "notes": ["BoltzTraP2 interpolated the bands from 702 irreducible k-points. The sums over the Fermi surface are at 300 K, without spin–orbit coupling. The plasma frequency is Drude's, unscreened. All electrons are taken to have one mean free path λ, which isn't calculated. Correlations that make electrons heavier are left out."], "values": {"plasma_frequency_eV": 3.71, "rms_fermi_velocity_1e5_m_per_s": 5.01, "resistivity_times_mean_free_path_1e-16_ohm_m2": 20.5, "lowest_plasma_frequency_eV": 2.97, "highest_plasma_frequency_eV": 4.83, "resistivity_times_mean_free_path_along_best_axis_1e-16_ohm_m2": 14.7, "resistivity_times_mean_free_path_along_worst_axis_1e-16_ohm_m2": 26.6}, "structure": {"cell": {"a": 3.504, "b": 5.638, "c": 6.296}, "sites": [["Rh", "2a", 0, 0.2487, 0], ["Pd", "2a", 0, 0.7457, 0.1084], ["Ge", "2a", 0, 0.0574, 0.3782], ["Ge", "2a", 0, 0.5665, 0.7266]], "relaxed_in": "r²SCAN", "starting_structure": "a calculated one from the Open Quantum Materials Database"}, "ground_state": {"method": "r²SCAN", "program": "dft", "energy_above_hull_meV_per_atom": 9, "magnetic_order": "none"}, "notes_on_the_results": {"notes": ["The plasma frequency is 4.83 eV along a, 3.02 along b and 2.97 along c, with a root mean square of 3.71. On their own k-mesh, these sums have 0.33 states per eV and atom at the Fermi level.", "The resistivity times λ is 14.7 × 10⁻¹⁶ Ω m² along a, 24.6 along b and 26.6 along c, with a harmonic mean of 20.5.", "The remaining notes are on the crystal's structure and ground state.", "The crystal lies 9 meV per atom above another structure of this formula, one from OQMD in space group Pmc2_1."]}, "run_times": {"this_property": ["r²SCAN single point with band energies (8 atoms, 360 k-points, bands at 112 k-points): 47 s on 4 vCPUs (Intel Xeon).", "r²SCAN single point with band energies, 4 runs (8 atoms, 360 k-points): from 14 s (bands at 287 k-points) to 29 s (bands at 320 k-points) on 16 vCPUs, summing to 78 s.", "BoltzTraP2, band interpolation and Boltzmann transport, 3 runs (8 atoms): from 4 s (5 bands, 112 irreducible k-points) to 6 s (6 bands, 702 irreducible k-points) on 4 vCPUs (Intel Xeon), summing to 15 s.", "Together these used 25 vCPU-minutes."]}}